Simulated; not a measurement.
{"material": "amorphous Ge₁₆Se₄₉Te₃₅", "family": "infrared chalcogenide glasses", "design": {"base": "Se", "second": "Ge", "second_percent": 16, "third": "Te", "third_percent": 35, "fourth": null, "fourth_percent": 0}, "nominal_atomic_percent": {"Ge": 16.0, "Se": 49.0, "Te": 35.0}, "method": "One cell of this glass, which learned potentials quenched from the melt and DFT then relaxed. One cell's values scatter about the glass's. The melts were cooled under a load, which was chosen to bring six trial glasses near their measured densities. So fast a quench leaves more disorder than a real glass has, and the composition may really crystallise or unmix. VASP then calculated the cells in r²SCAN+rVV10 at one k-point, without spin. A cell counts as relaxed if no force is over 0.15 eV/Å. A learned potential proposes how the ions follow a strain or a field, and directions in which it slides are pinned. That can leave one cell's modulus a fifth too high. The moduli are Voigt's averages, an upper bound. Neighbours are counted within 0.4 Å of the sum of their covalent radii but not across four-membered rings, and their means are over the atoms. The mean bond length averages each kind of bond's median. The formation energy is from the elements' crystals and molecules, whose runs had their own cutoff and k-meshes, with no correction. The electrons' responses are plain r²SCAN's. The spectrum is of independent electrons on a finer mesh, with the empty bands raised by HSE06's shift. Tauc's line is fitted where α is 100,000 to 400,000 per cm. The index is at 1550 nm, from that spectrum alone. The index leaves out the defects' absorption, below the Tauc gap or under 0.25 eV in r²SCAN. A nearly gapless cell's index can be a fifth from the others'.", "check_against_measurements": {"summary": "Against measurements on chalcogenide films and glasses, this method's mean error, and its root-mean-square error in a change, were: density 3% low and 4% (32 cases, and 1 with no value); Young's modulus 14% low and 20% (32 cases); index 7% high and 11% (18 cases); dielectric constant κ 4% high and 24% (8 cases, and 2 with no value); Tauc gap 22% low and 29% (27 cases). Over amorphous materials of all sorts, they were 1% high and 2% for 50 bond lengths, and 1% high and 13% for 53 coordination numbers. Between like materials the Tauc gap did no better than predicting no change. There were too few cases to judge dielectric constant κ. No formation energy or thermal conductivity was compared.", "properties": {"density": {"bar": "met", "least_change_taken_as_resolved": "10%"}, "Young's modulus": {"bar": "missed, with an error in a change of 20%, against a bar of 13% and 44% for predicting no change", "least_change_taken_as_resolved": "22%"}, "refractive index": {"bar": "missed, with an error in a change of 11%, against a bar of 3.5% and 22% for predicting no change", "least_change_taken_as_resolved": "13%"}, "mean bond length": {"bar": "missed, with an error in a change of 2.7% among films, against a bar of 2% and 22% for predicting no change", "least_change_taken_as_resolved": "4%"}, "mean coordination number": {"bar": "missed, with an error in a change of 13% (15% among films), against a bar of 10% and 69% for predicting no change", "least_change_taken_as_resolved": "17%"}}, "failed": {"Tauc gap, between like materials": "an error in a change of 29%, against a bar of 9% and 24% for predicting no change"}}, "atoms_in_the_cell": {"Ge": 16, "Se": 49, "Te": 35}, "density_g_per_cm3": 4.699, "mean_coordination": 2.34, "mean_bond_length_angstrom": 2.505, "formation_energy_ev_per_atom": -0.047, "refractive_index": 3.056, "tauc_gap_ev": 1.125, "hse06_gap_between_levels_at_gamma_ev": 0.472, "failures": ["It gave no response to a field. The electrons didn't reach self-consistency.", "It gave no elastic constants. They came out unstable, which this method's noise can cause."], "structure_from_the_learned_potential": {"cubic_cell_side_angstrom": 14.832, "positions_angstrom": {"Ge": [[3.542, 11.156, 5.363], [3.881, 1.952, 5.735], [3.34, 5.153, 12.047], [12.102, 10.169, 13.886], [8.678, 11.36, 13.227], [0.623, 6.582, 3.668], [13.554, 13.184, 5.858], [10.072, 11.67, 1.758], [6.93, 11.457, 3.765], [10.24, 12.004, 5.175], [6.125, 5.964, 14.024], [4.419, 14.087, 3.519], [10.293, 5.767, 8.745], [9.564, 2.584, 7.43], [12.941, 5.115, 2.593], [3.413, 9.993, 8.184]], "Se": [[14.05, 11.464, 4.328], [12.595, 2.796, 2.509], [4.031, 13.847, 13.535], [7.207, 14.722, 8.396], [11.455, 12.903, 6.992], [7.955, 12.1, 5.848], [11.26, 6.734, 10.709], [5.292, 0.042, 5.606], [0.906, 8.878, 3.148], [8.4, 10.099, 2.481], [2.105, 10.662, 10.053], [7.981, 5.281, 9.076], [2.502, 12.734, 3.964], [10.836, 9.727, 4.67], [2.104, 9.494, 6.248], [0.444, 13.065, 1.006], [13.468, 0.147, 4.325], [14.414, 7.426, 8.5], [10.431, 13.418, 3.282], [2.187, 5.035, 9.948], [4.087, 3.143, 13.08], [2.265, 5.607, 5.042], [6.666, 10.517, 14.242], [11.972, 10.338, 1.419], [13.059, 12.019, 12.812], [10.049, 9.42, 12.933], [5.151, 9.913, 4.11], [5.072, 3.735, 4.714], [13.462, 3.736, 11.265], [6.27, 13.207, 2.325], [0.277, 5.403, 1.637], [1.768, 1.462, 4.795], [9.539, 12.985, 14.713], [10.472, 7.258, 6.919], [13.736, 8.395, 13.96], [13.332, 6.126, 4.747], [10.334, 1.89, 5.32], [5.313, 6.449, 11.845], [3.483, 0.937, 2.144], [6.006, 7.828, 0.666], [4.682, 4.356, 0.231], [4.434, 11.997, 7.396], [11.281, 6.52, 1.624], [1.713, 6.157, 13.396], [9.212, 0.901, 9.081], [3.017, 2.364, 7.9], [3.049, 10.692, 0.491], [11.392, 3.67, 8.49], [7.781, 4.067, 7.01]], "Te": [[4.892, 10.699, 12.413], [8.618, 5.417, 13.533], [10.443, 2.297, 1.143], [5.636, 0.401, 10.353], [2.284, 8.372, 1.016], [9.263, 9.033, 8.351], [0.665, 11.34, 13.892], [12.812, 1.738, 6.175], [5.032, 7.978, 8.712], [1.159, 1.838, 14.15], [6.596, 10.533, 10.224], [0.423, 3.645, 5.341], [13.928, 0.142, 0.058], [0.05, 2.039, 10.093], [8.21, 12.672, 11.061], [5.143, 0.683, 0.194], [12.816, 0.155, 9.996], [2.184, 0.358, 12.12], [12.632, 8.675, 9.801], [14.341, 12.67, 9.828], [4.932, 2.903, 9.458], [4.934, 6.598, 2.649], [6.921, 9.086, 6.973], [12.119, 6.401, 14.069], [7.284, 2.456, 4.12], [0.69, 13.601, 7.512], [8.497, 4.593, 2.76], [7.997, 3.332, 11.908], [2.202, 8.646, 11.712], [12.067, 2.837, 13.539], [0.361, 6.628, 10.941], [8.346, 1.226, 13.655], [13.123, 9.639, 5.813], [7.247, 6.603, 4.206], [10.829, 0.616, 12.389]]}}, "structure_relaxed_by_dft": {"cubic_cell_side_angstrom": 14.972, "positions_angstrom": {"Ge": [[3.796, 11.362, 5.319], [3.83, 2.033, 5.484], [3.41, 5.209, 12.146], [12.366, 10.141, 14.142], [9.02, 11.317, 13.372], [0.272, 6.563, 3.934], [13.759, 13.435, 5.963], [10.382, 11.685, 1.802], [7.245, 11.528, 3.791], [10.56, 12.06, 5.23], [6.178, 5.991, 14.075], [4.763, 14.239, 3.417], [10.207, 5.799, 8.867], [9.297, 2.582, 7.668], [12.846, 5.164, 2.613], [3.676, 10.198, 8.185]], "Se": [[14.365, 11.739, 4.41], [12.29, 2.903, 2.831], [3.463, 13.72, 13.615], [7.103, 14.65, 8.615], [11.676, 13.026, 7.083], [8.252, 12.217, 5.861], [11.253, 6.631, 10.856], [5.353, 0.182, 5.565], [0.7, 8.843, 3.415], [8.739, 10.115, 2.589], [2.348, 10.86, 10.047], [7.866, 5.44, 9.151], [2.814, 12.909, 3.832], [11.268, 9.786, 4.806], [2.333, 9.727, 6.241], [0.262, 13.223, 1.088], [13.553, 0.427, 4.623], [14.459, 7.492, 8.657], [10.832, 13.439, 3.311], [2.224, 5.098, 10.077], [4.079, 3.123, 13.073], [1.761, 5.564, 5.499], [6.993, 10.347, 14.243], [12.29, 10.315, 1.521], [13.178, 12.052, 12.982], [10.352, 9.322, 13.195], [5.402, 10.037, 4.111], [5.072, 3.88, 4.666], [13.425, 3.729, 11.577], [6.653, 13.295, 2.341], [0.166, 5.346, 1.884], [1.973, 1.856, 4.002], [9.877, 12.969, 14.86], [10.594, 7.223, 7.021], [14.176, 8.576, 14.067], [13.024, 6.278, 4.727], [10.067, 1.548, 5.681], [5.422, 6.442, 11.873], [4.05, 0.93, 1.885], [5.735, 7.842, 0.554], [4.862, 4.207, 0.077], [4.721, 12.189, 7.353], [11.416, 6.484, 1.228], [1.929, 6.4, 13.521], [8.838, 1.04, 9.446], [2.814, 2.516, 7.597], [2.726, 10.489, 0.7], [11.159, 3.598, 8.765], [7.683, 4.204, 7.052]], "Te": [[5.283, 11.02, 12.468], [8.701, 5.569, 13.688], [10.291, 2.432, 1.259], [5.181, 0.265, 10.224], [1.95, 8.267, 1.222], [9.512, 9.123, 8.355], [0.575, 11.756, 13.972], [12.563, 1.883, 6.453], [5.212, 8.121, 8.726], [1.196, 1.914, 14.355], [6.897, 10.596, 10.293], [0.378, 3.377, 5.33], [14.041, 0.348, 0.217], [14.775, 2.062, 10.299], [8.664, 12.627, 11.18], [5.212, 0.184, 14.686], [12.812, 0.027, 10.206], [1.864, 0.376, 12.201], [12.627, 8.598, 10.022], [14.514, 12.853, 9.894], [4.743, 2.766, 9.244], [4.802, 6.508, 2.514], [7.133, 9.218, 7.018], [12.788, 6.319, 14.108], [7.378, 2.704, 4.322], [0.753, 13.788, 7.623], [8.442, 4.858, 2.864], [8.112, 3.55, 11.955], [2.574, 8.91, 11.727], [12.205, 2.925, 13.967], [0.582, 6.925, 11.049], [8.34, 1.41, 13.718], [13.553, 9.898, 5.953], [7.041, 6.862, 4.166], [10.84, 0.821, 12.649]]}}, "run_times": ["melt and quench on a learned NEP in LAMMPS, and an anneal on PET-MAD-S 1.6, 6 runs (100 atoms): 772 to 1,375 s each on 4 vCPUs (AMD EPYC, Intel Xeon).", "r²SCAN+rVV10 relaxation in VASP, 6 runs (100 atoms): 992 to 2,312 s each on 16 vCPUs (AMD EPYC, Intel Xeon).", "r²SCAN response to a field in VASP, with no result, 2 runs: 110 to 9,556 s each on 16 vCPUs (AMD EPYC, Intel Xeon).", "r²SCAN+rVV10 elastic constants in VASP, 5 runs (100 atoms): 1,114 to 1,611 s each on 16 vCPUs (AMD EPYC, Intel Xeon).", "HSE06 levels in VASP, 4 runs (100 atoms): 211 to 481 s each on 16 vCPUs (AMD EPYC).", "r²SCAN optical spectrum in VASP, 4 runs (100 atoms): 495 to 1,074 s each on 16 vCPUs (AMD EPYC, Intel Xeon).", "r²SCAN+rVV10 elastic constants in VASP, with no result: 1,472 s on 16 vCPUs (AMD EPYC).", "r²SCAN response to a field in VASP, 2 runs (100 atoms): 1,276 to 1,335 s each on 16 vCPUs (Intel Xeon).", "r²SCAN+rVV10 force constants in VASP, 2 runs (100 atoms): 476 to 770 s each on 16 vCPUs (AMD EPYC)."]}